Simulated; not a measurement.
{"formula": "Zn2GeO4", "space_group": "P4_122", "property": "dielectric response", "method": {"name": "r²SCAN perturbation theory, at 0 K", "program": "dft", "known_error": "In our tests against measurements, in r²SCAN, electronic permittivities of main-group and closed-shell compounds were typically 4% too high (65 crystals), and static ones under 20 were 4% off (85, mostly measured at room temperature)."}, "notes": ["The indices and the reflectance, at normal incidence, hold well below the gap and above the vibrations, and the polarisability is by Clausius and Mossotti's relation. A single permittivity is a mean over directions, and the single index and the reflectance follow from the mean electronic permittivity. The principal indices are listed lowest first, and the birefringence is their spread.", "Tensors have x along a and y in the plane of a and b, and a Born tensor is that of the atom at its site's listed position, with a row for each direction of the field. An element's sites are numbered in the structure's order.", "The listed frequencies are harmonic, at Γ and transverse, with each degenerate set given once. Stability away from Γ wasn't calculated.", "The static permittivity is for a cell that keeps its shape, so it leaves out any part from a piezoelectric strain.", "The remaining notes are on the crystal's structure and ground state.", "The gap of an oxide of Zn, Cd, In or tetravalent Sn in r²SCAN is often half the real one."], "values": {"static_permittivity": 11.0, "electronic_permittivity": 3.93, "ionic_permittivity": 7.11, "refractive_index": 1.98, "principal_refractive_indices": [1.982, 1.984, 1.984], "birefringence": 0.002, "reflectance_below_the_gap": 0.109, "electronic_polarisability_Å3_per_formula_unit": 8.58, "static_permittivity_tensor": [[10.7, 0, 0], [0, 10.7, 0], [0, 0, 11.7]], "electronic_permittivity_tensor": [[3.93, 0, 0], [0, 3.93, 0], [0, 0, 3.93]], "born_charges_e": [{"site": "Zn1", "mean": 2.22, "tensor": [[2.52, 0, -0.28], [0, 1.9, 0], [-0.26, 0, 2.23]]}, {"site": "Zn2", "mean": 2.29, "tensor": [[2.31, -0.03, 0.08], [-0.03, 2.31, -0.08], [0.01, -0.01, 2.25]]}, {"site": "Ge", "mean": 3.84, "tensor": [[4.01, 0, 0.49], [0, 3.7, 0], [0.51, 0, 3.81]]}, {"site": "O1", "mean": -2.06, "tensor": [[-2.29, -0.23, -0.21], [-0.22, -2.02, 0.05], [-0.25, 0.02, -1.88]]}, {"site": "O2", "mean": -2.11, "tensor": [[-1.89, 0.22, -0.1], [0.19, -2.17, -0.1], [-0.11, -0.09, -2.27]]}], "infrared_active_frequencies_cm-1": [110, 115, 155, 161, 161, 169, 170, 182, 208, 212, 262, 262, 301, 306, 317, 358, 376, 386, 413, 417, 436, 452, 489, 529, 536, 554, 589, 593, 617, 659, 704], "permittivity_that_each_adds": [0.07, 0.01, 0.11, 0.08, 0.1, 0.05, 0.14, 0.0, 0.31, 0.03, 0.16, 0.48, 0.88, 0.48, 0.0, 0.09, 1.08, 0.4, 0.84, 0.03, 0.9, 0.01, 0.23, 0.0, 0.31, 0.06, 0.02, 0.22, 0.02, 0.0, 0.0], "other_optical_frequencies_cm-1": [110, 114, 119, 128, 156, 172, 181, 188, 256, 270, 273, 312, 320, 339, 344, 383, 396, 424, 475, 508, 512, 525, 534, 543, 557, 611, 625, 652, 711, 722], "highest_polar_longitudinal_frequency_cm-1": 710}, "measured": ["Measured on Zn2GeO4 (R-3): highest zone-centre phonon 802 cm⁻¹ (micro-Raman).", "Measured on Zn2GeO4 (hexagonal, R-3): refractive index 1.802 (at 589 nm, along c).", "Measured on Zn2GeO4 (R-3): refractive index 1.769 (at 589 nm, middle principal value).", "Measured on Zn2GeO4 (hexagonal, R-3): refractive index 1.769 (at 589 nm, in the basal plane).", "Measured on Zn2GeO4 (R-3): static permittivity 7.02 (polycrystal, infrared dispersion analysis)."], "structure": {"cell": {"a": 5.935, "c": 8.256}, "sites": [["Zn", "4a", 0, 0.2427, 0], ["Zn", "4c", 0.2513, 0.2513, 0.375], ["Ge", "4b", 0.5, 0.2476, 0], ["O", "8d", 0.0326, 0.271, 0.7466], ["O", "8d", 0.2707, 0.4816, 0.9805]], "relaxed_in": "r²SCAN", "starting_structure": "a calculated one from the Open Quantum Materials Database"}, "ground_state": {"method": "r²SCAN", "program": "dft", "energy_above_hull_meV_per_atom": 0, "magnetic_order": "none"}, "notes_on_the_results": {"notes": ["Of the 7.11 that the ions add to the mean permittivity, 1.08 comes from the vibration at 376 cm⁻¹ (kinetic energy 67% O and 27% Ge), 0.90 from that at 436 cm⁻¹ (84% O and 14% Ge) and 0.88 from that at 301 cm⁻¹ (47% O, 41% Zn and 12% Ge). The lowest vibration that adds 0.1 or more is at 155 cm⁻¹ (75% Zn and 19% Ge), and adds 0.11. The polar vibrations' mean frequency, weighted by what each adds and taken over inverse squares, is 308 cm⁻¹. That leaves out those under 155 cm⁻¹, which together add only 0.08.", "The lowest optical vibration's kinetic energy is 60% Zn, 27% Ge and 13% O, and the highest one's 99% O."]}, "run_times": {"this_property": ["r²SCAN DFPT Γ-point phonons, permittivity and Born charges with their ground state (28 atoms, 64 k-points, further k-points of its own for the field's response): 2.4 min on 16 vCPUs (AMD EPYC)."]}}